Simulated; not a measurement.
{"formula": "K3PO4", "space_group": "Pnma", "property": "relaxed structure and formation energy", "method": {"name": "r²SCAN", "program": "dft", "known_error": "On oxides and halides in our tests, it missed measured formation enthalpies by 0.07 eV per atom and volumes by 1% on average. Its competing phases and elements may have used one too. Put on one zero, their energies agreed within 0.13 meV per atom in nine of ten, but about one magnetic run in fifty ended in another state."}, "notes": ["A learned potential took the relaxation's first steps, and DFT finished it. No distortion of lower symmetry was looked for, except any that an order of spins or orbitals brings, so the crystal may be unstable against one.", "The hull is built from a list of measured and predicted phases of these elements, in the same method. Most of those were relaxed by a learned potential and then loosely by DFT, which in a few left the potential's cell as it was.", "A label such as K1 counts that element's sites, in the structure's order.", "The formation energy is relative to bcc K, black P (measured enthalpies usually start from red P or else from white P, which lies higher) and O₂ molecules.", "The gap in r²SCAN is typically 20 to 30% too narrow, by our tests."], "values": {"formation_energy_eV_per_atom": -2.393, "energy_above_hull_meV_per_atom": 0, "cohesive_energy_eV_per_atom": 4.56, "band_gap_eV": 4.76, "gap_is_direct": true, "least_direct_gap_eV": 4.76, "density_g_per_cm3": 2.63, "volume_Å3_per_atom": 16.75, "magnetic_order": "none", "dimensions_of_bonding": 3, "is_polar": false, "nearest_neighbours_Å": {"P–O": 1.55, "K–O": 2.56}, "neighbours": {"K1": "6 O at 2.56 to 2.86 Å [1 more O at 3.59 Å]", "K2": "7 O at 2.73 to 3.08 Å [1 more O at 3.45 Å]", "P": "4 O (3 at 1.55 and 1 at 1.56 Å)", "O1": "1 P at 1.55 Å and 5 K (1 at 2.56, 2 at 2.75 and 2 at 2.82 Å)", "O2": "1 P at 1.56 Å and 5 K (1 at 2.61, 2 at 2.73 and 2 at 2.96 Å)", "O3": "1 P at 1.55 Å and 5 K at 2.77 to 3.08 Å"}, "shortest_distances_of_other_pairs_Å": {"K–P": 3.23, "K–K": 3.31}, "lowest_mixture_of_other_formulas": [{"formula": "K4P2O7", "space_group": "C2", "share_of_atoms": 0.812, "formation_energy_eV_per_atom": -2.448, "structure_is_by_analogy": true}, {"formula": "K2O", "space_group": "Fm-3m", "share_of_atoms": 0.188, "formation_energy_eV_per_atom": -1.167, "structure_is_from": "the Materials Project"}], "energy_above_that_mixture_meV_per_atom": -186}, "measured": ["Measured: density 2.56 g/cm³ (298 K).", "Measured: density 2.564 g/cm³ (orthorhombic, 290 K).", "Measured: formation enthalpy -1950.2 kJ/mol (298.15 K).", "Measured: formation enthalpy -1950 kJ/mol, or -2.526 eV/atom (298 K).", "Measured: formation enthalpy -1988.2 kJ/mol (298.15 K)."], "structure": {"cell": {"a": 11.17, "b": 8.066, "c": 5.95}, "sites": [["K", "4c", 0.0686, 0.25, 0.1349], ["K", "8d", 0.1438, 0.0079, 0.6955], ["P", "4c", 0.385, 0.25, 0.7837], ["O", "4c", 0.2675, 0.25, 0.9227], ["O", "4c", 0.4922, 0.25, 0.9506], ["O", "8d", 0.1096, 0.5922, 0.1359]], "relaxed_in": "r²SCAN", "before_relaxation": {"source": "a calculated one from the Materials Project", "space_group": "Pnma", "cell": {"a": 11.182, "b": 8.059, "c": 5.935}, "sites": [["K", "4c", 0.0689, 0.25, 0.1354], ["K", "8d", 0.1438, 0.0074, 0.6948], ["P", "4c", 0.3845, 0.25, 0.7822], ["O", "4c", 0.2677, 0.25, 0.9222], ["O", "4c", 0.4918, 0.25, 0.9485], ["O", "8d", 0.1103, 0.5924, 0.1342]]}}, "notes_on_the_results": {"notes": ["Another structure of this formula, one built by analogy with a form of K₃BiO₄, in space group P-1, lies 11 meV per atom above the crystal.", "The relaxed crystal is itself among the listed phases, one from the Materials Project, and the Materials Project or the COD lists a sample in its space group.", "No moments survive from a start with parallel spins.", "The band gap is direct, at Γ."]}, "run_times": {"relaxation_and_ground_state": ["The learned potential PET-MAD, first guess at the structure, which DFT may not use (32 atoms): 16 s on 4 vCPUs (Intel Xeon).", "r²SCAN single point (32 atoms, 16 k-points, spin-polarised): 33 s on 4 vCPUs (AMD EPYC).", "r²SCAN single point (32 atoms, 80 k-points): 17 s on 16 vCPUs (AMD EPYC).", "r²SCAN relaxation (32 atoms, 16 k-points, 5 steps): 14 s on 16 vCPUs (AMD EPYC).", "r²SCAN single point with band energies (32 atoms, 16 k-points, bands at 42 k-points): 16 s on 16 vCPUs (AMD EPYC).", "r²SCAN single point with band energies (32 atoms, 16 k-points, bands at 4 k-points): 17 s on 4 vCPUs (AMD EPYC).", "Together these used 17 vCPU-minutes."]}}